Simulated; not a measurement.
{"formula": "Ba3MgRuIrO9", "space_group": "P-3m1", "property": "a calculation that gave no result", "of": {"calculation": "a core-hole calculation", "settings": {"element": "Ba", "functional": "hse06"}}, "method": {"name": "a core-hole calculation in HSE06, for the crystal as relaxed in r²SCAN", "program": "dft"}, "notes": ["The remaining notes are on the crystal's structure and ground state.", "With spin–orbit coupling a gap in r²SCAN is usually too narrow, so it needn't be nearer the real one than the gap without.", "The magnetic orders were compared without spin–orbit coupling, which is strong on Ru and Ir, and can change which is lowest.", "r²SCAN can choose the wrong magnetic order, or give one to a crystal that really has none."], "caution": "The crystal's structure or ground state is in some doubt; see the notes after the results.", "structure": {"cell": {"a": 5.773, "c": 14.212}, "sites": [["Ba", "2c", 0, 0, 0.2488], ["Ba", "2d", "1/3", "2/3", 0.0883], ["Ba", "2d", "1/3", "2/3", 0.41], ["Mg", "1a", 0, 0, 0], ["Mg", "1b", 0, 0, 0.5], ["Ru", "2d", "1/3", "2/3", 0.6531], ["Ir", "2d", "1/3", "2/3", 0.8448], ["O", "6i", 0.1717, 0.8283, 0.583], ["O", "6i", 0.1709, 0.8291, 0.9181], ["O", "6i", 0.484, 0.516, 0.7498]], "relaxed_in": "r²SCAN", "starting_structure": "a calculated one from the Materials Project"}, "ground_state": {"method": "r²SCAN", "program": "dft", "energy_above_hull_meV_per_atom": 3, "magnetic_order": "antiferromagnetic"}, "notes_on_the_results": {"notes": ["The supercell needed more memory than a run is given here.", "The remaining notes are on the crystal's structure and ground state.", "In its magnetic order, a distortion strains the crystal by up to 0.4% and shifts atoms by up to 0.02 Å, which is averaged out in the structure that is given.", "Without a U, the gap in r²SCAN of a compound with moments on an open d shell can be several times too narrow."]}, "run_times": {"this_calculation": ["HSE06 single point (60 atoms, 12 k-points, spin-polarised): 3.2 min on 16 vCPUs (AMD EPYC).", "PBEsol+U DFPT permittivity and Born charges with their ground state (60 atoms, 36 k-points, further k-points of its own for the field's response, spin-polarised): 15 min on 16 vCPUs (AMD EPYC).", "pydefect, image-charge correction: 3 s on 4 vCPUs (AMD EPYC).", "HSE06 ΔSCF core-level binding energy from a ground state and a core-hole run, out of memory (120 atoms, 6 k-points, spin-polarised): 50 s on 32 vCPUs (Intel Xeon).", "Together these used 5.3 vCPU-hours."]}}